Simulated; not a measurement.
{"formula": "Sc4Ni2RuGa", "space_group": "R-3m", "property": "magnetic moments under pressure", "method": {"name": "r²SCAN, from cells of slightly less and more volume with the shape and atoms relaxed, at 0 K", "program": "dft", "known_error": "In our tests of r²SCAN on three strongly magnetic metals, the net moment's fall with pressure was within 12% of the measured one in two of them, but three times too small in YFe₂, and in 29 crystals whose d ln m/d ln V was 1 or more, another meta-GGA found no magnetic order in half, and typically differed by a factor of two in the rest."}, "caution": "The crystal's structure or ground state is in some doubt; see the notes after the results.", "structure": {"cell": {"a": 4.538, "c": 22.385}, "sites": [["Sc", "6c", 0, 0, 0.1207], ["Sc", "6c", 0, 0, 0.372], ["Ni", "6c", 0, 0, 0.2504], ["Ru", "3a", 0, 0, 0], ["Ga", "3b", 0, 0, 0.5]], "relaxed_in": "r²SCAN", "starting_structure": "a calculated one from the Alexandria database"}, "values": {"log_moment_slope_with_log_volume": 5.83, "hydrostatic_bulk_modulus_GPa": 112}, "ground_state": {"method": "r²SCAN", "program": "dft", "energy_above_hull_meV_per_atom": 31, "magnetic_order": "ferromagnetic", "kind_of_order_is_decided_in_this_method": false}, "notes_on_the_results": {"notes": ["With 2% less and more volume (steps of 0.02 in ln V), and the shape and atoms relaxed, in the same magnetic order, the pressure changes by +2.34 and −2.14 GPa, which is a bulk modulus of 112 GPa. Each 1% of volume changes a by 0.32% and c by 0.35%.", "The integral of the spin density's size, which is 0.18 μB per atom, changes by −11.97% when squeezed and by +11.34% when stretched, so d ln m/d ln V is 5.83. The net moment changes by −0.062 and +0.053 μB per formula unit.", "The remaining notes are on the crystal's structure and ground state.", "The magnetic order is undecided, since the lowest states are too close to rank with confidence. DFT often gives a metal weak moments that the real one lacks, so this one's may not be real."]}, "run_times": {"this_property": ["r²SCAN relaxation in a fixed cell, 5 runs (8 atoms, 864 k-points, spin-polarised): from 14 s (1 step) to 32 s (4 steps) on 16 vCPUs (AMD EPYC), summing to 2.0 min."]}}